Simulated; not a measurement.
{"formula": "La4SiPBr2", "space_group": "P2/m", "property": "optical response and colour of a metal", "method": {"name": "r²SCAN+rVV10", "program": "dft", "known_error": "In our tests on 21 metals, its reflectance near 633 nm missed the measured one by 4 percentage points in the median, but by 19 to 28 in copper, TiN and AuAl₂, and in an earlier test by 38 in VN."}, "notes": ["The spectrum is that of independent particles, without local fields or spin–orbit coupling. The free electrons' damping isn't calculated, but taken as 0.1 eV. The transitions between bands are smeared by 0.1 eV, and their lifetimes, which would smooth peaks and dips, are left out.", "A reflectance is a flat surface's at normal incidence, and the colour is that of its mirror reflection in daylight. They and ε are means over polarisations. The film is free-standing and has that mean ε, and the sunlight is AM1.5G. The sphere is far smaller than the wavelength, and a value for a range is a mean over photon energy. The dip is the lowest clear local minimum from 390 to 750 nm, and its place is only rough.", "r²SCAN+rVV10 misplaces the f levels of La, so the transitions from or to them are unreliable.", "The lowest plasmon is taken as the first energy at which ε₁ rises through zero with an ε₂ under 2, or under 5 if that zero is sharp. The strongest peak of energy loss can lie far higher. Over 8 eV ε₁ often grazes zero, so the plasmon can be many eV wide, and another zero could have counted. Its energy hasn't been tested against measurement."], "values": {"unscreened_plasma_energy_of_free_electrons_eV": 3.29, "least_unscreened_plasma_energy_over_polarisations_eV": 2.24, "polarisation_of_plasmon_and_onset": "in the direction in which the crystal conducts best", "lowest_plasmon_eV": 10.31, "interband_onset_eV": null, "reflectance_percent": {"450 nm": 26, "550 nm": 23, "633 nm": 22, "650 nm": 22}, "permittivity_at_633_nm": {"ε1": 2.7, "ε2": 4.4}, "dip_in_reflectance": {"wavelength_nm": 600, "reflectance_percent": 22}, "interband_ε2": {"0.5 eV": 20, "0.75 eV": 9.0, "1 eV": 15, "1.25 eV": 7.4, "1.5 eV": 4.6, "2 eV": 4.3, "3 eV": 7.6, "5 eV": 5.1}, "colour_CIELAB": {"L*": 55, "a*": 1, "b*": -5, "C*": 5}, "sunlight_absorbed_by_an_opaque_piece_percent": 58, "daylight_through_a_10_nm_film_percent": 62, "width_of_hyperbolic_range_eV": 0.24, "absorption_of_a_small_sphere_in_water_um2_per_um3": {"400 to 700 nm": 15, "700 to 1350 nm": 19}, "mean_interband_ε2_from_800_to_2500_nm": 10}, "structure": {"cell": {"a": 7.432, "b": 4.305, "c": 7.751, "beta": 108.8}, "sites": [["La", "2m", 0.2651, 0, 0.7879], ["La", "2n", 0.2416, 0.5, 0.2157], ["Si", "1a", 0, 0, 0], ["P", "1e", 0.5, 0.5, 0], ["Br", "1f", 0, 0.5, 0.5], ["Br", "1g", 0.5, 0, 0.5]], "relaxed_in": "r²SCAN+rVV10", "starting_structure": "a calculated one from the Alexandria database"}, "ground_state": {"method": "r²SCAN+rVV10", "program": "dft", "energy_above_hull_meV_per_atom": 0, "magnetic_order": "none"}, "notes_on_the_results": {"notes": ["The free electrons' plasma energy is 3.29 eV (3.7 along a, 3.7 along b and 2.2 perpendicular to the ab plane). The plasmon is given for light polarised in the direction in which the crystal conducts best. That polarisation's ε₁ first rises through zero at 1.64 eV, but with an ε₂ of 3.9 that is too damped to count as a plasmon. With such a loss a zero counts only if its width is under a fifth of its energy, and this one's width is 0.88 eV. The lowest zero that is sharp, or has little loss, is the plasmon at 10.31 eV.", "Up to 8 eV, the mean ε₂ of the transitions between bands has local peaks of 15 at 1.0 eV, 8.3 at 3.2 eV and 7.3 at 4.5 eV. For light polarised in the direction in which the crystal conducts best, the ε₂ of the transitions between bands is already over 1 at 0.3 eV, the lowest energy that is looked at, so no onset is given. A clear window, in which it stays under 1 just above the plasmon, is looked for only where the plasmon lies under 5 eV.", "At 633 nm, depending on the polarisation, the reflectance runs from 20 to 25%, a contrast of 5 points.", "Between 0.5 and 5 eV, a small sphere of it in water absorbs with its most prominent peak at 1.44 eV, where its cross-section for each volume is 32 μm² per μm³ and ε is −2.5 + 3.5i for the polarisation that absorbs most. By 5 eV that cross-section has risen further, to 65. The sphere's plasmon needs ε₁ near −3.5 and a small ε₂.", "From 0.61 eV to 0.85 eV the crystal is hyperbolic: ε₁ is negative for one polarisation and positive for another, and in both larger in size than ε₂. The loss matters least at 0.72 eV, where ε is −34 + 12i along b and 17 + 11i perpendicular to the ab plane. Its lower end is set by the positive ε₁, and just beyond it ε is 7.9 + 8.1i perpendicular to the ab plane. Its upper end is set by the positive ε₁, and just beyond it ε is 22 + 23i perpendicular to the ab plane."]}, "run_times": {"this_property": ["r²SCAN+rVV10 single point with independent-particle optics (8 atoms, 250 k-points, 147 bands, k·p interpolation between the k-points): 61 s on 16 vCPUs (Intel Xeon)."]}}